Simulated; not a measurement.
{"material": "amorphous Be₀.₈Ta₀.₂O₁.₃ on GaN", "family": "amorphous insulators on GaN and silicon carbide", "design": {"channel": "GaN", "host": "Be", "guest": "Ta", "share": 0.2, "nitrogen": 0}, "what": "one periodic stack of amorphous Be₀.₈Ta₀.₂O₁.₃ and GaN(0001), with two interfaces", "formula": "Be48Ga120Ta12H18N120O87", "method": "Quenched from the melt with the learned potential PET-MAD, and partly relaxed in r²SCAN with the channel's inner planes held. The barriers use this stack's line-up, HSE06 edges for the channel, and dielectric-dependent PBE0 edges for the vibrating glass. The channel is two mirrored halves, whose backs are capped with hydrogen and face each other across a gap.", "check_against_measurements": {"summary": "Barriers for holes were compared with 18 photoemission values from three groups, mostly of simple oxides on GaN. A change of insulator within one group's values was 0.63 eV off, against 1.03 eV for predicting no change, but among the metal oxides alone it was hardly better than predicting no change. Barriers for electrons failed the same check (1.6 eV off, no better than no change), and oxynitrides, the interface's own dipole and the other properties are unchecked.", "properties": {"barrier for holes": {"bar": "missed, with an error in a change of 0.63 eV, where 0.5 was allowed and predicting no change gives 1.03", "least_change_taken_as_resolved": "0.65 eV"}}, "failed": {"barrier for electrons": "an error in a change of 1.63 eV, against a bar of 0.50 and 1.60 for predicting no change"}}, "known_limit": "Against 12 measured cases on GaN and SiC, ten of this method's conduction edges were within about 0.8 eV, as often high as low. MgO's was about 3 eV too low, and that of an oxide of Al and Ti 1.5 eV too high. So a change in the barrier for electrons between insulators was no better than predicting none.", "caveats": ["By our own rule, a cell is partly crystallised if its cations' strongest Bragg peak is over half a perfect crystal's. Glassy ones have 0.15 to 0.4 of it, and some lie between.", "The hybrid's gaps of these glasses can miss those of real films by about 2 eV either way. Silica's is 9.9 eV against a measured 8.9 (Afanas'ev and Stesmans, 2000), and MgO's barriers on GaN are 2.3 eV for holes and 0.1 for electrons, against a measured 1.2 and 2.8 (Supardan and colleagues, 2019)."], "quench_ps": 14.4, "partly_crystallised": false, "strongest_bragg_peak_of_the_cations": 0.191, "barriers_ev": {"electrons": 2.39, "holes": 1.397}, "r2scan_gap_at_one_k_point_ev": 2.261, "largest_force_left_ev_angstrom": 0.036, "structure_from_learned_potential": {"lattice_angstrom": [[9.567, 5.524, 0.0], [-9.567, 5.524, 0.0], [0.0, 0.0, 44.982]], "sites_fractional": [["Ga", 0.9988, 0.4962, 0.6227], ["Ga", 0.1714, 0.8352, 0.6258], ["Ga", 0.0094, 0.0007, 0.6239], ["Ga", 0.1649, 0.3313, 0.623], ["Ga", 0.3285, 0.6648, 0.6237], ["Ga", 0.3345, 0.1724, 0.6205], ["Ga", 0.4997, 0.505, 0.6224], ["Ga", 0.6702, 0.8414, 0.6257], ["Ga", 0.5002, 0.0049, 0.6231], ["Ga", 0.6637, 0.3312, 0.6231], ["Ga", 0.833, 0.6659, 0.6228], ["Ga", 0.8334, 0.1677, 0.6213], ["N", 0.1635, 0.6672, 0.6094], ["N", 0.3336, 0.0023, 0.6096], ["N", 0.1666, 0.1676, 0.6075], ["N", 0.3313, 0.5005, 0.6095], ["N", 0.499, 0.8346, 0.611], ["N", 0.5034, 0.3402, 0.6076], ["N", 0.6681, 0.6741, 0.6104], ["N", 0.8397, 0.0011, 0.6103], ["N", 0.6648, 0.1666, 0.6082], ["N", 0.8316, 0.4975, 0.61], ["N", 0.0029, 0.8307, 0.6101], ["N", 0.0003, 0.3322, 0.6081], ["Ga", 0.1662, 0.6672, 0.5662], ["Ga", 0.333, 0.9997, 0.5659], ["Ga", 0.1661, 0.1667, 0.5651], ["Ga", 0.3327, 0.4998, 0.5659], ["Ga", 0.5, 0.8333, 0.5667], ["Ga", 0.5008, 0.3344, 0.5652], ["Ga", 0.6669, 0.6681, 0.5663], ["Ga", 0.8346, 0.9997, 0.5664], ["Ga", 0.666, 0.1668, 0.5653], ["Ga", 0.8331, 0.4993, 0.5661], ["Ga", 0.0012, 0.8333, 0.5664], ["Ga", 0.0004, 0.3333, 0.5653], ["N", 0.0, 0.5, 0.5518], ["N", 0.1667, 0.8333, 0.5518], ["N", 0.0, 0.0, 0.5518], ["N", 0.1667, 0.3333, 0.5518], ["N", 0.3333, 0.6667, 0.5518], ["N", 0.3333, 0.1667, 0.5518], ["N", 0.5, 0.5, 0.5518], ["N", 0.6667, 0.8333, 0.5518], ["N", 0.5, 0.0, 0.5518], ["N", 0.6667, 0.3333, 0.5518], ["N", 0.8333, 0.6667, 0.5518], ["N", 0.8333, 0.1667, 0.5518], ["Ga", 0.0, 0.5, 0.5083], ["Ga", 0.1667, 0.8333, 0.5083], ["Ga", 0.0, 0.0, 0.5083], ["Ga", 0.1667, 0.3333, 0.5083], ["Ga", 0.3333, 0.6667, 0.5083], ["Ga", 0.3333, 0.1667, 0.5083], ["Ga", 0.5, 0.5, 0.5083], ["Ga", 0.6667, 0.8333, 0.5083], ["Ga", 0.5, 0.0, 0.5083], ["Ga", 0.6667, 0.3333, 0.5083], ["Ga", 0.8333, 0.6667, 0.5083], ["Ga", 0.8333, 0.1667, 0.5083], ["N", 0.1667, 0.6667, 0.494], ["N", 0.3333, 1.0, 0.494], ["N", 0.1667, 0.1667, 0.494], ["N", 0.3333, 0.5, 0.494], ["N", 0.5, 0.8333, 0.494], ["N", 0.5, 0.3333, 0.494], ["N", 0.6667, 0.6667, 0.494], ["N", 0.8333, 1.0, 0.494], ["N", 0.6667, 0.1667, 0.494], ["N", 0.8333, 0.5, 0.494], ["N", 0.0, 0.8333, 0.494], ["N", 1.0, 0.3333, 0.494], ["Ga", 0.1667, 0.6667, 0.4505], ["Ga", 0.3333, 1.0, 0.4505], ["Ga", 0.1667, 0.1667, 0.4505], ["Ga", 0.3333, 0.5, 0.4505], ["Ga", 0.5, 0.8333, 0.4505], ["Ga", 0.5, 0.3333, 0.4505], ["Ga", 0.6667, 0.6667, 0.4505], ["Ga", 0.8333, 1.0, 0.4505], ["Ga", 0.6667, 0.1667, 0.4505], ["Ga", 0.8333, 0.5, 0.4505], ["Ga", 0.0, 0.8333, 0.4505], ["Ga", 1.0, 0.3333, 0.4505], ["N", 0.0, 0.5, 0.4363], ["N", 0.1667, 0.8333, 0.4363], ["N", 0.0, 0.0, 0.4363], ["N", 0.1667, 0.3333, 0.4363], ["N", 0.3333, 0.6667, 0.4363], ["N", 0.3333, 0.1667, 0.4363], ["N", 0.5, 0.5, 0.4363], ["N", 0.6667, 0.8333, 0.4363], ["N", 0.5, 0.0, 0.4363], ["N", 0.6667, 0.3333, 0.4363], ["N", 0.8333, 0.6667, 0.4363], ["N", 0.8333, 0.1667, 0.4363], ["Ga", 0.0, 0.5, 0.3928], ["Ga", 0.1667, 0.8333, 0.3928], ["Ga", 0.0, 0.0, 0.3928], ["Ga", 0.1667, 0.3333, 0.3928], ["Ga", 0.3333, 0.6667, 0.3928], ["Ga", 0.3333, 0.1667, 0.3928], ["Ga", 0.5, 0.5, 0.3928], ["Ga", 0.6667, 0.8333, 0.3928], ["Ga", 0.5, 0.0, 0.3928], ["Ga", 0.6667, 0.3333, 0.3928], ["Ga", 0.8333, 0.6667, 0.3928], ["Ga", 0.8333, 0.1667, 0.3928], ["N", 0.1667, 0.6667, 0.3786], ["N", 0.3333, 1.0, 0.3786], ["N", 0.1667, 0.1667, 0.3786], ["N", 0.3333, 0.5, 0.3786], ["N", 0.5, 0.8333, 0.3786], ["N", 0.5, 0.3333, 0.3786], ["N", 0.6667, 0.6667, 0.3786], ["N", 0.8333, 1.0, 0.3786], ["N", 0.6667, 0.1667, 0.3786], ["N", 0.8333, 0.5, 0.3786], ["N", 0.0, 0.8333, 0.3786], ["N", 1.0, 0.3333, 0.3786], ["H", 0.3333, 1.0, 0.3559], ["H", 0.1667, 0.1667, 0.3559], ["H", 0.3333, 0.5, 0.3559], ["H", 0.5, 0.8333, 0.3559], ["H", 0.6667, 0.6667, 0.3559], ["H", 0.6667, 0.1667, 0.3559], ["H", 0.8333, 0.5, 0.3559], ["H", 0.0, 0.8333, 0.3559], ["H", 1.0, 0.3333, 0.3559], ["Ga", 0.9933, 0.489, 0.9994], ["Ga", 0.1635, 0.8321, 0.9973], ["Ga", 0.0037, 0.0051, 0.9988], ["Ga", 0.1717, 0.3341, 0.9997], ["Ga", 0.3327, 0.6703, 0.0007], ["Ga", 0.336, 0.1673, 0.001], ["Ga", 0.5057, 0.5054, 0.0002], ["Ga", 0.6693, 0.8312, 0.0021], ["Ga", 0.5078, 0.9982, 0.0004], ["Ga", 0.6696, 0.3369, 0.0021], ["Ga", 0.8399, 0.6661, 0.0016], ["Ga", 0.8356, 0.1641, 0.0001], ["N", 0.159, 0.6631, 0.0129], ["N", 0.3359, 0.9974, 0.012], ["N", 0.1713, 0.1678, 0.0147], ["N", 0.3373, 0.5039, 0.0134], ["N", 0.5019, 0.8312, 0.0159], ["N", 0.4998, 0.3351, 0.0147], ["N", 0.6721, 0.6656, 0.0151], ["N", 0.8363, 0.9995, 0.0148], ["N", 0.6696, 0.1692, 0.0143], ["N", 0.8354, 0.4992, 0.0163], ["N", 0.0029, 0.8386, 0.014], ["N", 0.0039, 0.3297, 0.0143], ["Ga", 0.1647, 0.6662, 0.0568], ["Ga", 0.3334, 0.9989, 0.0568], ["Ga", 0.1668, 0.1667, 0.0577], ["Ga", 0.3338, 0.5006, 0.0573], ["Ga", 0.5002, 0.8329, 0.0584], ["Ga", 0.5, 0.3338, 0.058], ["Ga", 0.6675, 0.6664, 0.0581], ["Ga", 0.8344, 0.0002, 0.0578], ["Ga", 0.6673, 0.167, 0.0577], ["Ga", 0.8341, 0.5001, 0.0585], ["Ga", 0.0008, 0.8347, 0.0573], ["Ga", 0.0006, 0.333, 0.0575], ["N", 0.0, 0.5, 0.072], ["N", 0.1667, 0.8333, 0.072], ["N", 0.0, 0.0, 0.072], ["N", 0.1667, 0.3333, 0.072], ["N", 0.3333, 0.6667, 0.072], ["N", 0.3333, 0.1667, 0.072], ["N", 0.5, 0.5, 0.072], ["N", 0.6667, 0.8333, 0.072], ["N", 0.5, 0.0, 0.072], ["N", 0.6667, 0.3333, 0.072], ["N", 0.8333, 0.6667, 0.072], ["N", 0.8333, 0.1667, 0.072], ["Ga", 0.0, 0.5, 0.1155], ["Ga", 0.1667, 0.8333, 0.1155], ["Ga", 0.0, 0.0, 0.1155], ["Ga", 0.1667, 0.3333, 0.1155], ["Ga", 0.3333, 0.6667, 0.1155], ["Ga", 0.3333, 0.1667, 0.1155], ["Ga", 0.5, 0.5, 0.1155], ["Ga", 0.6667, 0.8333, 0.1155], ["Ga", 0.5, 0.0, 0.1155], ["Ga", 0.6667, 0.3333, 0.1155], ["Ga", 0.8333, 0.6667, 0.1155], ["Ga", 0.8333, 0.1667, 0.1155], ["N", 0.1667, 0.6667, 0.1297], ["N", 0.3333, 1.0, 0.1297], ["N", 0.1667, 0.1667, 0.1297], ["N", 0.3333, 0.5, 0.1297], ["N", 0.5, 0.8333, 0.1297], ["N", 0.5, 0.3333, 0.1297], ["N", 0.6667, 0.6667, 0.1297], ["N", 0.8333, 1.0, 0.1297], ["N", 0.6667, 0.1667, 0.1297], ["N", 0.8333, 0.5, 0.1297], ["N", 0.0, 0.8333, 0.1297], ["N", 1.0, 0.3333, 0.1297], ["Ga", 0.1667, 0.6667, 0.1732], ["Ga", 0.3333, 1.0, 0.1732], ["Ga", 0.1667, 0.1667, 0.1732], ["Ga", 0.3333, 0.5, 0.1732], ["Ga", 0.5, 0.8333, 0.1732], ["Ga", 0.5, 0.3333, 0.1732], ["Ga", 0.6667, 0.6667, 0.1732], ["Ga", 0.8333, 1.0, 0.1732], ["Ga", 0.6667, 0.1667, 0.1732], ["Ga", 0.8333, 0.5, 0.1732], ["Ga", 0.0, 0.8333, 0.1732], ["Ga", 1.0, 0.3333, 0.1732], ["N", 0.0, 0.5, 0.1874], ["N", 0.1667, 0.8333, 0.1874], ["N", 0.0, 0.0, 0.1874], ["N", 0.1667, 0.3333, 0.1874], ["N", 0.3333, 0.6667, 0.1874], ["N", 0.3333, 0.1667, 0.1874], ["N", 0.5, 0.5, 0.1874], ["N", 0.6667, 0.8333, 0.1874], ["N", 0.5, 0.0, 0.1874], ["N", 0.6667, 0.3333, 0.1874], ["N", 0.8333, 0.6667, 0.1874], ["N", 0.8333, 0.1667, 0.1874], ["Ga", 0.0, 0.5, 0.231], ["Ga", 0.1667, 0.8333, 0.231], ["Ga", 0.0, 0.0, 0.231], ["Ga", 0.1667, 0.3333, 0.231], ["Ga", 0.3333, 0.6667, 0.231], ["Ga", 0.3333, 0.1667, 0.231], ["Ga", 0.5, 0.5, 0.231], ["Ga", 0.6667, 0.8333, 0.231], ["Ga", 0.5, 0.0, 0.231], ["Ga", 0.6667, 0.3333, 0.231], ["Ga", 0.8333, 0.6667, 0.231], ["Ga", 0.8333, 0.1667, 0.231], ["N", 0.1667, 0.6667, 0.2452], ["N", 0.3333, 1.0, 0.2452], ["N", 0.1667, 0.1667, 0.2452], ["N", 0.3333, 0.5, 0.2452], ["N", 0.5, 0.8333, 0.2452], ["N", 0.5, 0.3333, 0.2452], ["N", 0.6667, 0.6667, 0.2452], ["N", 0.8333, 1.0, 0.2452], ["N", 0.6667, 0.1667, 0.2452], ["N", 0.8333, 0.5, 0.2452], ["N", 0.0, 0.8333, 0.2452], ["N", 1.0, 0.3333, 0.2452], ["H", 0.3333, 1.0, 0.2679], ["H", 0.1667, 0.1667, 0.2679], ["H", 0.3333, 0.5, 0.2679], ["H", 0.5, 0.8333, 0.2679], ["H", 0.6667, 0.6667, 0.2679], ["H", 0.6667, 0.1667, 0.2679], ["H", 0.8333, 0.5, 0.2679], ["H", 0.0, 0.8333, 0.2679], ["H", 1.0, 0.3333, 0.2679], ["O", 0.2318, 0.9485, 0.8155], ["Be", 0.8973, 0.4106, 0.7299], ["Be", 0.5691, 0.9071, 0.7792], ["O", 0.3578, 0.1953, 0.9584], ["Be", 0.697, 0.9854, 0.9485], ["Be", 0.8725, 0.2805, 0.9437], ["Be", 0.4314, 0.6385, 0.7445], ["O", 0.4271, 0.6087, 0.7091], ["O", 0.6777, 0.6924, 0.9118], ["O", 0.8036, 0.1767, 0.6614], ["O", 0.8225, 0.1382, 0.9594], ["O", 0.8684, 0.8429, 0.8125], ["Be", 0.5134, 0.5558, 0.6941], ["O", 0.5771, 0.531, 0.8109], ["O", 0.8918, 0.5844, 0.796], ["O", 0.5117, 0.0248, 0.6668], ["Be", 0.3602, 0.9005, 0.6822], ["Be", 0.7295, 0.9082, 0.6977], ["Be", 0.6429, 0.6862, 0.945], ["O", 0.0023, 0.4558, 0.7572], ["O", 0.2987, 0.6782, 0.8498], ["Be", 0.3914, 0.423, 0.8793], ["Be", 0.9033, 0.9165, 0.8464], ["Be", 0.6733, 0.037, 0.6747], ["O", 0.2675, 0.4119, 0.8598], ["O", 0.3261, 0.7112, 0.9618], ["Be", 0.1506, 0.4999, 0.741], ["Be", 0.1653, 0.9968, 0.8391], ["Be", 0.3992, 0.2277, 0.8489], ["Be", 0.9528, 0.2575, 0.89], ["O", 0.851, 0.2766, 0.9095], ["O", 0.7201, 0.6758, 0.7637], ["O", 0.7278, 0.9648, 0.7902], ["O", 0.5273, 0.9991, 0.7566], ["O", 0.8693, 0.5228, 0.715], ["O", 0.2383, 0.0388, 0.7041], ["Be", 0.8982, 0.3033, 0.7717], ["O", 0.4217, 0.6975, 0.9062], ["O", 0.9222, 0.4228, 0.9616], ["Ta", 0.3402, 0.9544, 0.7835], ["O", 0.76, 0.2654, 0.747], ["O", 0.3356, 0.2862, 0.7165], ["Be", 0.8003, 0.1625, 0.7292], ["Be", 0.9882, 0.7569, 0.9422], ["O", 0.505, 0.6095, 0.8616], ["O", 0.6111, 0.3989, 0.7612], ["O", 0.0243, 0.1059, 0.7132], ["O", 0.6309, 0.557, 0.7137], ["O", 0.4352, 0.86, 0.8029], ["Be", 0.3422, 0.6717, 0.6963], ["Ta", 0.8302, 0.6572, 0.704], ["O", 0.1439, 0.293, 0.6632], ["O", 0.1739, 0.6021, 0.7116], ["Be", 0.1385, 0.5693, 0.6786], ["Be", 0.5972, 0.5224, 0.7488], ["Be", 0.3513, 0.5699, 0.8448], ["O", 0.6162, 0.3111, 0.6634], ["Ta", 0.156, 0.1862, 0.932], ["Ta", 0.5037, 0.3482, 0.9379], ["O", 0.9109, 0.1721, 0.7569], ["Ta", 0.605, 0.7789, 0.8872], ["O", 0.5435, 0.1523, 0.7985], ["Ta", 0.5739, 0.2198, 0.7585], ["O", 0.0341, 0.0462, 0.9586], ["Be", 0.7664, 0.35, 0.9009], ["Be", 0.4188, 0.8118, 0.837], ["Be", 0.9822, 0.5048, 0.7926], ["O", 0.8301, 0.6608, 0.6637], ["Be", 0.3548, 0.1455, 0.7243], ["O", 0.8683, 0.6481, 0.9617], ["O", 0.3932, 0.8323, 0.7096], ["O", 0.4435, 0.5025, 0.7581], ["O", 0.55, 0.9834, 0.9614], ["Be", 0.2613, 0.6, 0.7922], ["O", 0.3613, 0.1162, 0.7594], ["O", 0.838, 0.5028, 0.9153], ["O", 0.0318, 0.6218, 0.8597], ["O", 0.3305, 0.9114, 0.9161], ["Ta", 0.7782, 0.6532, 0.8032], ["O", 0.1357, 0.8504, 0.9568], ["O", 0.0353, 0.9087, 0.8592], ["Be", 0.1286, 0.9106, 0.6866], ["O", 0.1714, 0.3703, 0.7355], ["O", 0.2904, 0.6286, 0.7576], ["O", 0.7872, 0.8397, 0.7181], ["O", 0.8864, 0.3399, 0.8038], ["O", 0.2266, 0.8242, 0.7567], ["O", 0.5616, 0.7969, 0.7505], ["O", 0.3608, 0.3471, 0.9116], ["Be", 0.5894, 0.3101, 0.8717], ["O", 0.2878, 0.645, 0.6634], ["Be", 0.5884, 0.1458, 0.8313], ["O", 0.3512, 0.5499, 0.809], ["O", 0.9747, 0.9642, 0.7614], ["O", 0.0471, 0.2019, 0.9031], ["Be", 0.3153, 0.387, 0.7375], ["O", 0.6901, 0.0203, 0.711], ["O", 0.9748, 0.7661, 0.9075], ["O", 0.1052, 0.2556, 0.7973], ["O", 0.6781, 0.8939, 0.6655], ["O", 0.4984, 0.1713, 0.8531], ["O", 0.9699, 0.0692, 0.8324], ["O", 0.982, 0.2943, 0.8557], ["Be", 0.061, 0.9112, 0.8924], ["Ta", 0.1839, 0.1754, 0.6872], ["Be", 0.8301, 0.493, 0.9503], ["Be", 0.2268, 0.9444, 0.9303], ["O", 0.9259, 0.2925, 0.7104], ["Be", 0.5369, 0.9155, 0.7295], ["O", 0.1861, 0.329, 0.9593], ["O", 0.5421, 0.528, 0.9579], ["O", 0.2112, 0.8498, 0.6669], ["O", 0.1757, 0.0311, 0.9119], ["O", 0.0008, 0.8309, 0.7104], ["Be", 0.698, 0.7885, 0.7475], ["O", 0.5453, 0.8809, 0.8565], ["O", 0.4936, 0.3819, 0.8616], ["Ta", 0.879, 0.6024, 0.8782], ["Be", 0.6955, 0.9921, 0.8502], ["O", 0.0755, 0.0033, 0.6625], ["O", 0.6335, 0.9323, 0.9156], ["O", 0.6663, 0.3737, 0.9617], ["O", 0.2402, 0.164, 0.8429], ["Ta", 0.9204, 0.0474, 0.7889], ["Ta", 0.4308, 0.8369, 0.9319], ["Ta", 0.1239, 0.2578, 0.8377], ["O", 0.7191, 0.1346, 0.8401], ["Be", 0.4963, 0.3472, 0.6671], ["Be", 0.2573, 0.7316, 0.7355], ["Be", 0.4515, 0.5196, 0.7931], ["O", 0.3519, 0.2182, 0.6602], ["O", 0.7577, 0.3975, 0.8673], ["Be", 0.0271, 0.2409, 0.7295], ["O", 0.5847, 0.2938, 0.9079], ["O", 0.5146, 0.1825, 0.7149], ["O", 0.5065, 0.4912, 0.6633], ["Be", 0.9208, 0.3106, 0.6769], ["O", 0.1302, 0.5874, 0.8067], ["O", 0.7573, 0.6258, 0.85], ["O", 0.0028, 0.4621, 0.663], ["Be", 0.8559, 0.2723, 0.8342], ["Be", 0.5491, 0.1754, 0.6823], ["Be", 0.1507, 0.6298, 0.8393], ["O", 0.7737, 0.9101, 0.8641], ["Be", 0.581, 0.534, 0.8466], ["Be", 0.9624, 0.9435, 0.7265], ["O", 0.6762, 0.8254, 0.9614]]}, "structure_after_r2scan": {"lattice_angstrom": [[9.567, 5.524, 0.0], [-9.567, 5.524, 0.0], [0.0, 0.0, 44.982]], "sites_fractional": [["Ga", 0.9976, 0.496, 0.6228], ["Ga", 0.1696, 0.8348, 0.626], ["Ga", 0.0081, 0.0001, 0.6242], ["Ga", 0.1641, 0.3307, 0.6231], ["Ga", 0.3268, 0.664, 0.6241], ["Ga", 0.3329, 0.1719, 0.6211], ["Ga", 0.4985, 0.5048, 0.6227], ["Ga", 0.6685, 0.841, 0.6257], ["Ga", 0.4981, 0.0042, 0.6233], ["Ga", 0.6623, 0.3309, 0.6234], ["Ga", 0.8315, 0.6655, 0.6231], ["Ga", 0.8316, 0.1672, 0.6216], ["N", 0.1624, 0.667, 0.6096], ["N", 0.3321, 0.002, 0.6097], ["N", 0.1657, 0.1671, 0.6077], ["N", 0.3303, 0.5003, 0.6096], ["N", 0.4971, 0.8342, 0.6111], ["N", 0.5019, 0.3397, 0.6079], ["N", 0.6668, 0.6736, 0.6105], ["N", 0.8386, 0.0011, 0.6104], ["N", 0.663, 0.1661, 0.6082], ["N", 0.8303, 0.4973, 0.6101], ["N", 0.0013, 0.8301, 0.6102], ["N", 0.9992, 0.3317, 0.6083], ["Ga", 0.166, 0.6672, 0.5664], ["Ga", 0.3329, 0.9998, 0.5661], ["Ga", 0.1661, 0.1667, 0.5653], ["Ga", 0.3326, 0.4998, 0.5661], ["Ga", 0.4996, 0.8333, 0.5668], ["Ga", 0.5006, 0.3344, 0.5654], ["Ga", 0.6667, 0.6681, 0.5665], ["Ga", 0.8346, 0.9998, 0.5665], ["Ga", 0.6657, 0.1667, 0.5654], ["Ga", 0.8328, 0.4993, 0.5663], ["Ga", 0.001, 0.8332, 0.5666], ["Ga", 0.0004, 0.3332, 0.5655], ["N", 0.0, 0.5, 0.5518], ["N", 0.1667, 0.8333, 0.5518], ["N", 0.0, 0.0, 0.5518], ["N", 0.1667, 0.3333, 0.5518], ["N", 0.3333, 0.6667, 0.5518], ["N", 0.3333, 0.1667, 0.5518], ["N", 0.5, 0.5, 0.5518], ["N", 0.6667, 0.8333, 0.5518], ["N", 0.5, 0.0, 0.5518], ["N", 0.6667, 0.3333, 0.5518], ["N", 0.8333, 0.6667, 0.5518], ["N", 0.8333, 0.1667, 0.5518], ["Ga", 0.0, 0.5, 0.5083], ["Ga", 0.1667, 0.8333, 0.5083], ["Ga", 0.0, 0.0, 0.5083], ["Ga", 0.1667, 0.3333, 0.5083], ["Ga", 0.3333, 0.6667, 0.5083], ["Ga", 0.3333, 0.1667, 0.5083], ["Ga", 0.5, 0.5, 0.5083], ["Ga", 0.6667, 0.8333, 0.5083], ["Ga", 0.5, 0.0, 0.5083], ["Ga", 0.6667, 0.3333, 0.5083], ["Ga", 0.8333, 0.6667, 0.5083], ["Ga", 0.8333, 0.1667, 0.5083], ["N", 0.1667, 0.6667, 0.494], ["N", 0.3333, 1.0, 0.494], ["N", 0.1667, 0.1667, 0.494], ["N", 0.3333, 0.5, 0.494], ["N", 0.5, 0.8333, 0.494], ["N", 0.5, 0.3333, 0.494], ["N", 0.6667, 0.6667, 0.494], ["N", 0.8333, 1.0, 0.494], ["N", 0.6667, 0.1667, 0.494], ["N", 0.8333, 0.5, 0.494], ["N", 0.0, 0.8333, 0.494], ["N", 1.0, 0.3333, 0.494], ["Ga", 0.1667, 0.6667, 0.4505], ["Ga", 0.3333, 1.0, 0.4505], ["Ga", 0.1667, 0.1667, 0.4505], ["Ga", 0.3333, 0.5, 0.4505], ["Ga", 0.5, 0.8333, 0.4505], ["Ga", 0.5, 0.3333, 0.4505], ["Ga", 0.6667, 0.6667, 0.4505], ["Ga", 0.8333, 1.0, 0.4505], ["Ga", 0.6667, 0.1667, 0.4505], ["Ga", 0.8333, 0.5, 0.4505], ["Ga", 0.0, 0.8333, 0.4505], ["Ga", 1.0, 0.3333, 0.4505], ["N", 0.0, 0.5, 0.4363], ["N", 0.1667, 0.8333, 0.4363], ["N", 0.0, 0.0, 0.4363], ["N", 0.1667, 0.3333, 0.4363], ["N", 0.3333, 0.6667, 0.4363], ["N", 0.3333, 0.1667, 0.4363], ["N", 0.5, 0.5, 0.4363], ["N", 0.6667, 0.8333, 0.4363], ["N", 0.5, 0.0, 0.4363], ["N", 0.6667, 0.3333, 0.4363], ["N", 0.8333, 0.6667, 0.4363], ["N", 0.8333, 0.1667, 0.4363], ["Ga", 0.0, 0.5, 0.3928], ["Ga", 0.1667, 0.8333, 0.3928], ["Ga", 0.0, 0.0, 0.3928], ["Ga", 0.1667, 0.3333, 0.3928], ["Ga", 0.3333, 0.6667, 0.3928], ["Ga", 0.3333, 0.1667, 0.3928], ["Ga", 0.5, 0.5, 0.3928], ["Ga", 0.6667, 0.8333, 0.3928], ["Ga", 0.5, 0.0, 0.3928], ["Ga", 0.6667, 0.3333, 0.3928], ["Ga", 0.8333, 0.6667, 0.3928], ["Ga", 0.8333, 0.1667, 0.3928], ["N", 0.1667, 0.6667, 0.3786], ["N", 0.3333, 1.0, 0.3786], ["N", 0.1667, 0.1667, 0.3786], ["N", 0.3333, 0.5, 0.3786], ["N", 0.5, 0.8333, 0.3786], ["N", 0.5, 0.3333, 0.3786], ["N", 0.6667, 0.6667, 0.3786], ["N", 0.8333, 1.0, 0.3786], ["N", 0.6667, 0.1667, 0.3786], ["N", 0.8333, 0.5, 0.3786], ["N", 0.0, 0.8333, 0.3786], ["N", 1.0, 0.3333, 0.3786], ["H", 0.3333, 1.0, 0.3559], ["H", 0.1667, 0.1667, 0.3559], ["H", 0.3333, 0.5, 0.3559], ["H", 0.5, 0.8333, 0.3559], ["H", 0.6667, 0.6667, 0.3559], ["H", 0.6667, 0.1667, 0.3559], ["H", 0.8333, 0.5, 0.3559], ["H", 0.0, 0.8333, 0.3559], ["H", 1.0, 0.3333, 0.3559], ["Ga", 0.9928, 0.4886, 0.9991], ["Ga", 0.1626, 0.8319, 0.9974], ["Ga", 0.0025, 0.0042, 0.9991], ["Ga", 0.171, 0.3332, 0.9999], ["Ga", 0.3321, 0.6705, 0.0003], ["Ga", 0.3357, 0.166, 0.0015], ["Ga", 0.5051, 0.5052, 0.0001], ["Ga", 0.6681, 0.8306, 0.0015], ["Ga", 0.5069, 0.9975, 0.0004], ["Ga", 0.6689, 0.3361, 0.0023], ["Ga", 0.8395, 0.6661, 0.0016], ["Ga", 0.8345, 0.1637, 0.9996], ["N", 0.1587, 0.6628, 0.0128], ["N", 0.3354, 0.9963, 0.0124], ["N", 0.1709, 0.167, 0.0148], ["N", 0.337, 0.504, 0.0132], ["N", 0.5014, 0.8306, 0.0158], ["N", 0.4996, 0.3354, 0.0147], ["N", 0.6715, 0.6653, 0.0148], ["N", 0.8349, 0.999, 0.0146], ["N", 0.6691, 0.1686, 0.0143], ["N", 0.8352, 0.4989, 0.0161], ["N", 0.0024, 0.838, 0.0141], ["N", 0.0029, 0.329, 0.0141], ["Ga", 0.1646, 0.6661, 0.0567], ["Ga", 0.3332, 0.9986, 0.0569], ["Ga", 0.1666, 0.1666, 0.0578], ["Ga", 0.3338, 0.5007, 0.0572], ["Ga", 0.5002, 0.8328, 0.0582], ["Ga", 0.4999, 0.334, 0.058], ["Ga", 0.6675, 0.6665, 0.058], ["Ga", 0.834, 0.0002, 0.0576], ["Ga", 0.6673, 0.1668, 0.0577], ["Ga", 0.8341, 0.5002, 0.0584], ["Ga", 0.0007, 0.8346, 0.0573], ["Ga", 0.0003, 0.3329, 0.0574], ["N", 0.0, 0.5, 0.072], ["N", 0.1667, 0.8333, 0.072], ["N", 0.0, 0.0, 0.072], ["N", 0.1667, 0.3333, 0.072], ["N", 0.3333, 0.6667, 0.072], ["N", 0.3333, 0.1667, 0.072], ["N", 0.5, 0.5, 0.072], ["N", 0.6667, 0.8333, 0.072], ["N", 0.5, 0.0, 0.072], ["N", 0.6667, 0.3333, 0.072], ["N", 0.8333, 0.6667, 0.072], ["N", 0.8333, 0.1667, 0.072], ["Ga", 0.0, 0.5, 0.1155], ["Ga", 0.1667, 0.8333, 0.1155], ["Ga", 0.0, 0.0, 0.1155], ["Ga", 0.1667, 0.3333, 0.1155], ["Ga", 0.3333, 0.6667, 0.1155], ["Ga", 0.3333, 0.1667, 0.1155], ["Ga", 0.5, 0.5, 0.1155], ["Ga", 0.6667, 0.8333, 0.1155], ["Ga", 0.5, 0.0, 0.1155], ["Ga", 0.6667, 0.3333, 0.1155], ["Ga", 0.8333, 0.6667, 0.1155], ["Ga", 0.8333, 0.1667, 0.1155], ["N", 0.1667, 0.6667, 0.1297], ["N", 0.3333, 1.0, 0.1297], ["N", 0.1667, 0.1667, 0.1297], ["N", 0.3333, 0.5, 0.1297], ["N", 0.5, 0.8333, 0.1297], ["N", 0.5, 0.3333, 0.1297], ["N", 0.6667, 0.6667, 0.1297], ["N", 0.8333, 1.0, 0.1297], ["N", 0.6667, 0.1667, 0.1297], ["N", 0.8333, 0.5, 0.1297], ["N", 0.0, 0.8333, 0.1297], ["N", 1.0, 0.3333, 0.1297], ["Ga", 0.1667, 0.6667, 0.1732], ["Ga", 0.3333, 1.0, 0.1732], ["Ga", 0.1667, 0.1667, 0.1732], ["Ga", 0.3333, 0.5, 0.1732], ["Ga", 0.5, 0.8333, 0.1732], ["Ga", 0.5, 0.3333, 0.1732], ["Ga", 0.6667, 0.6667, 0.1732], ["Ga", 0.8333, 1.0, 0.1732], ["Ga", 0.6667, 0.1667, 0.1732], ["Ga", 0.8333, 0.5, 0.1732], ["Ga", 0.0, 0.8333, 0.1732], ["Ga", 1.0, 0.3333, 0.1732], ["N", 0.0, 0.5, 0.1874], ["N", 0.1667, 0.8333, 0.1874], ["N", 0.0, 0.0, 0.1874], ["N", 0.1667, 0.3333, 0.1874], ["N", 0.3333, 0.6667, 0.1874], ["N", 0.3333, 0.1667, 0.1874], ["N", 0.5, 0.5, 0.1874], ["N", 0.6667, 0.8333, 0.1874], ["N", 0.5, 0.0, 0.1874], ["N", 0.6667, 0.3333, 0.1874], ["N", 0.8333, 0.6667, 0.1874], ["N", 0.8333, 0.1667, 0.1874], ["Ga", 0.0, 0.5, 0.231], ["Ga", 0.1667, 0.8333, 0.231], ["Ga", 0.0, 0.0, 0.231], ["Ga", 0.1667, 0.3333, 0.231], ["Ga", 0.3333, 0.6667, 0.231], ["Ga", 0.3333, 0.1667, 0.231], ["Ga", 0.5, 0.5, 0.231], ["Ga", 0.6667, 0.8333, 0.231], ["Ga", 0.5, 0.0, 0.231], ["Ga", 0.6667, 0.3333, 0.231], ["Ga", 0.8333, 0.6667, 0.231], ["Ga", 0.8333, 0.1667, 0.231], ["N", 0.1667, 0.6667, 0.2452], ["N", 0.3333, 1.0, 0.2452], ["N", 0.1667, 0.1667, 0.2452], ["N", 0.3333, 0.5, 0.2452], ["N", 0.5, 0.8333, 0.2452], ["N", 0.5, 0.3333, 0.2452], ["N", 0.6667, 0.6667, 0.2452], ["N", 0.8333, 1.0, 0.2452], ["N", 0.6667, 0.1667, 0.2452], ["N", 0.8333, 0.5, 0.2452], ["N", 0.0, 0.8333, 0.2452], ["N", 1.0, 0.3333, 0.2452], ["H", 0.3333, 1.0, 0.2679], ["H", 0.1667, 0.1667, 0.2679], ["H", 0.3333, 0.5, 0.2679], ["H", 0.5, 0.8333, 0.2679], ["H", 0.6667, 0.6667, 0.2679], ["H", 0.6667, 0.1667, 0.2679], ["H", 0.8333, 0.5, 0.2679], ["H", 0.0, 0.8333, 0.2679], ["H", 1.0, 0.3333, 0.2679], ["O", 0.227, 0.9518, 0.8156], ["Be", 0.8905, 0.4096, 0.7299], ["Be", 0.5661, 0.9103, 0.7799], ["O", 0.3603, 0.1889, 0.9592], ["Be", 0.6943, 0.9872, 0.9479], ["Be", 0.8729, 0.2829, 0.9429], ["Be", 0.426, 0.6363, 0.7453], ["O", 0.4223, 0.6074, 0.7097], ["O", 0.671, 0.691, 0.9104], ["O", 0.7982, 0.1761, 0.6615], ["O", 0.8205, 0.1399, 0.9588], ["O", 0.8647, 0.8498, 0.8127], ["Be", 0.5087, 0.5541, 0.6946], ["O", 0.5708, 0.5322, 0.8109], ["O", 0.887, 0.5892, 0.7959], ["O", 0.5064, 0.0241, 0.6669], ["Be", 0.3551, 0.9002, 0.6828], ["Be", 0.7231, 0.9072, 0.6976], ["Be", 0.6388, 0.685, 0.9439], ["O", 0.9961, 0.4546, 0.7571], ["O", 0.2953, 0.6773, 0.8483], ["Be", 0.3688, 0.3951, 0.8817], ["Be", 0.9046, 0.9299, 0.8463], ["Be", 0.6675, 0.0362, 0.6747], ["O", 0.2637, 0.4148, 0.863], ["O", 0.3268, 0.7115, 0.9613], ["Be", 0.1438, 0.4958, 0.7409], ["Be", 0.1636, 0.0082, 0.8383], ["Be", 0.4004, 0.24, 0.8475], ["Be", 0.9528, 0.2615, 0.889], ["O", 0.8514, 0.2817, 0.9086], ["O", 0.7147, 0.6755, 0.7638], ["O", 0.7232, 0.9722, 0.7913], ["O", 0.522, 0.9984, 0.7568], ["O", 0.8643, 0.5225, 0.715], ["O", 0.2332, 0.0373, 0.7045], ["Be", 0.8906, 0.3014, 0.7714], ["O", 0.4204, 0.7009, 0.9051], ["O", 0.9224, 0.4248, 0.9611], ["Ta", 0.3341, 0.9512, 0.784], ["O", 0.7534, 0.2658, 0.7464], ["O", 0.3317, 0.2845, 0.7173], ["Be", 0.7923, 0.1617, 0.729], ["Be", 0.986, 0.7591, 0.9423], ["O", 0.5098, 0.6324, 0.8567], ["O", 0.6043, 0.3968, 0.7618], ["O", 0.0166, 0.1033, 0.7125], ["O", 0.6247, 0.5542, 0.7143], ["O", 0.432, 0.8597, 0.8031], ["Be", 0.3383, 0.6711, 0.6967], ["Ta", 0.8247, 0.6568, 0.7044], ["O", 0.1453, 0.2942, 0.6633], ["O", 0.1695, 0.6008, 0.7121], ["Be", 0.1344, 0.5676, 0.679], ["Be", 0.5917, 0.5209, 0.7495], ["Be", 0.3466, 0.5673, 0.8464], ["O", 0.6144, 0.3115, 0.6637], ["Ta", 0.1463, 0.1819, 0.9321], ["Ta", 0.502, 0.3433, 0.9387], ["O", 0.901, 0.1696, 0.756], ["Ta", 0.603, 0.7831, 0.8858], ["O", 0.5382, 0.1503, 0.7989], ["Ta", 0.5683, 0.2184, 0.7591], ["O", 0.0273, 0.041, 0.9589], ["Be", 0.7669, 0.355, 0.9003], ["Be", 0.4173, 0.8144, 0.8371], ["Be", 0.9718, 0.5038, 0.7924], ["O", 0.8235, 0.6599, 0.6639], ["Be", 0.3507, 0.1431, 0.7246], ["O", 0.8662, 0.6486, 0.9616], ["O", 0.3882, 0.8309, 0.71], ["O", 0.436, 0.499, 0.7588], ["O", 0.548, 0.9834, 0.9614], ["Be", 0.2437, 0.5796, 0.7929], ["O", 0.3558, 0.1125, 0.7595], ["O", 0.8349, 0.5058, 0.9152], ["O", 0.0297, 0.6274, 0.8599], ["O", 0.3299, 0.9153, 0.9162], ["Ta", 0.7745, 0.6587, 0.8037], ["O", 0.1337, 0.85, 0.9569], ["O", 0.0363, 0.9211, 0.8593], ["Be", 0.1233, 0.9101, 0.6865], ["O", 0.1644, 0.3665, 0.7348], ["O", 0.2832, 0.6214, 0.7588], ["O", 0.7794, 0.837, 0.7178], ["O", 0.8748, 0.3397, 0.8032], ["O", 0.2196, 0.8193, 0.7574], ["O", 0.5563, 0.7956, 0.7512], ["O", 0.3484, 0.3314, 0.9132], ["Be", 0.5869, 0.317, 0.872], ["O", 0.284, 0.6431, 0.6637], ["Be", 0.5856, 0.1516, 0.8318], ["O", 0.316, 0.5058, 0.8106], ["O", 0.9665, 0.9637, 0.761], ["O", 0.0385, 0.1997, 0.9035], ["Be", 0.3087, 0.3843, 0.7379], ["O", 0.6834, 0.0188, 0.7109], ["O", 0.9721, 0.7698, 0.9074], ["O", 0.0912, 0.2564, 0.7941], ["O", 0.6726, 0.8936, 0.6654], ["O", 0.4962, 0.1821, 0.8527], ["O", 0.9785, 0.083, 0.8317], ["O", 0.9858, 0.3037, 0.8544], ["Be", 0.0601, 0.9149, 0.8923], ["Ta", 0.1809, 0.1759, 0.6879], ["Be", 0.8298, 0.4944, 0.9501], ["Be", 0.2257, 0.9466, 0.9309], ["O", 0.9191, 0.2922, 0.7101], ["Be", 0.5311, 0.914, 0.7299], ["O", 0.1836, 0.3248, 0.9596], ["O", 0.5397, 0.5252, 0.9574], ["O", 0.2067, 0.8485, 0.6672], ["O", 0.1731, 0.0316, 0.9123], ["O", 0.995, 0.8306, 0.7103], ["Be", 0.691, 0.7855, 0.7473], ["O", 0.5399, 0.8922, 0.8574], ["O", 0.4895, 0.3915, 0.863], ["Ta", 0.8763, 0.6076, 0.8782], ["Be", 0.691, 0.0006, 0.851], ["O", 0.0734, 0.0031, 0.6626], ["O", 0.6313, 0.9346, 0.9153], ["O", 0.6652, 0.3715, 0.9618], ["O", 0.2431, 0.1783, 0.8403], ["Ta", 0.9154, 0.0495, 0.7887], ["Ta", 0.4293, 0.8386, 0.9314], ["Ta", 0.1298, 0.2761, 0.8345], ["O", 0.7171, 0.1436, 0.8413], ["Be", 0.494, 0.3467, 0.6676], ["Be", 0.2512, 0.7279, 0.7364], ["Be", 0.4373, 0.5048, 0.794], ["O", 0.3508, 0.2157, 0.6608], ["O", 0.7547, 0.4029, 0.8671], ["Be", 0.0186, 0.2379, 0.729], ["O", 0.5825, 0.2957, 0.9078], ["O", 0.5086, 0.1806, 0.715], ["O", 0.5015, 0.4896, 0.6637], ["Be", 0.9126, 0.3109, 0.6769], ["O", 0.1186, 0.579, 0.8073], ["O", 0.7537, 0.6305, 0.8501], ["O", 0.9985, 0.4621, 0.6632], ["Be", 0.8536, 0.2778, 0.8341], ["Be", 0.5439, 0.1752, 0.6825], ["Be", 0.1451, 0.6297, 0.8393], ["O", 0.7733, 0.9222, 0.8635], ["Be", 0.5761, 0.5418, 0.8466], ["Be", 0.9549, 0.9425, 0.7262], ["O", 0.6721, 0.8232, 0.9608]]}, "definitions": "The barrier for holes is the channel's valence edge less the insulator's, and that for electrons is the insulator's conduction edge less the channel's. By our own rule, the glass's valence edge passes over one filled level for every 20 anions, which in oxides usually puts it 0.2 to 0.7 eV under the highest, and with nitrogen can put it further. Its conduction edge passes over up to as many empty levels that are spread over fewer than ten atoms.", "run_times": ["r²SCAN and HSE06 on the channel's crystal (4 atoms): 11 s on 16 vCPUs (Intel Xeon).", "melt, quench and vibrations of the glass with PET-MAD, 6 runs (138 atoms): 2,430 to 3,084 s each on 4 vCPUs (AMD EPYC).", "r²SCAN relaxation of the glass in the DFT code, 6 runs (138 atoms): 204 to 614 s each on 16 vCPUs (Intel Xeon).", "levels of the glass in the DFT code, once with HSE06 and twice with dielectric-dependent PBE0, 6 runs (138 atoms): 223 to 727 s each on 16 vCPUs (AMD EPYC, Intel Xeon).", "melt and quench of the insulator on the channel with PET-MAD, 10 runs (315 atoms): 1,153 to 2,003 s each on 16 vCPUs (AMD EPYC, Intel Xeon).", "r²SCAN relaxation of the stack in the DFT code, 10 runs (405 atoms): 455 to 844 s each on 16 vCPUs (Intel Xeon)."]}